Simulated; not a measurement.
{"formula": "Ag5VO4F2", "space_group": "Amm2", "property": "effective masses", "method": {"name": "r²SCAN without spin–orbit coupling or phonons, as the bare bands' conductivity masses, averaged over each edge's carriers at 300 K", "program": "The DFT code and BoltzTraP2 26.3.1"}, "notes": ["A carrier's mass is the harmonic mean over directions.", "The distance to the next band is the least at one k-point, among the states within 0.1 eV of the edge.", "Coordinates of k are in the reciprocal axes of the conventional cell.", "The remaining notes are on the crystal's structure and ground state.", "r²SCAN puts Cu's and Ag's filled d levels too high, so such a compound's gap is typically 0.8 to 1.5 eV too narrow, and can close."], "caution": "Some of these results are doubtful; see the notes after them.", "structure": {"cell": {"a": 6.962, "b": 8.994, "c": 5.486}, "sites": [["Ag", "2a", 0, 0, 0], ["Ag", "8f", 0.2508, 0.1645, 0.3723], ["V", "2b", 0.5, 0, 0.8457], ["O", "4c", 0.3033, 0, 0.0364], ["O", "4e", 0.5, 0.1568, 0.6656], ["F", "4d", 0, 0.1875, 0.6635]], "relaxed_in": "r²SCAN", "starting_structure": "a calculated one from the Alexandria database"}, "values": {"electron_mass_mₑ": 1.5, "electron_masses_by_direction_mₑ": {"along a": 1.2, "along b": 1.5, "along c": 1.8}, "electron_density_of_states_mass_mₑ": 1.6, "effective_density_of_conduction_states_at_300_K_per_cm3": 5.2e+19, "conduction_bottom_at": "Γ", "distance_to_the_next_conduction_band_eV": 1.43, "hole_mass_mₑ": 2.4, "hole_masses_by_direction_mₑ": {"along c": 1.6, "along a": 1.7, "along b": 33}, "hole_density_of_states_mass_mₑ": 5.7, "effective_density_of_valence_states_at_300_K_per_cm3": 3.5e+20, "valence_top_at": "zone-boundary point k = (0.5, 0.5, 0.5)", "distance_to_the_next_valence_band_eV": 0.34}, "ground_state": {"method": "r²SCAN", "program": "dft", "energy_above_hull_meV_per_atom": 24, "magnetic_order": "none"}, "notes_on_the_results": {"notes": ["The gap of these bands, 1.02 eV, is well under HSE06's with spin–orbit coupling, 1.97, so their edges may be other states than the real ones, or have other shapes."], "on_the_method": {"known_error": "These bands' gap is far from HSE06's, which our tests don't cover, and a light band's mass can then be off by a factor of two or more."}}, "run_times": {"this_property": ["r²SCAN single point with band energies (12 atoms, 60 k-points, bands at 63 k-points): 20 s on 4 vCPUs (AMD EPYC).", "r²SCAN single point with band energies, 4 runs (12 atoms, 60 k-points): from 18 s (bands at 283 k-points) to 25 s (bands at 237 k-points) on 16 vCPUs (AMD EPYC), summing to 83 s.", "BoltzTraP2, band interpolation and Boltzmann transport (12 atoms, 4 bands, 543 irreducible k-points): 6 s on 4 vCPUs (AMD EPYC).", "Together these used 24 vCPU-minutes."]}}